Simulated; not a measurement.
{"what": "the Al 2p, As 3d and O 1s XPS lines at a defect", "defect": "a vacancy of O", "place": "1.0 Å into the amorphous Al₂O₃ from interface 1, the upper As-terminated (001) face of In₀.₅Ga₀.₅As under Al₂O₃", "stack": "Al₂O₃ on As-terminated In₀.₅Ga₀.₅As(001)", "series": ["XPS lines: the O vacancy in a stack of Al₂O₃ on As-terminated In₀.₅Ga₀.₅As(001), by its depth at interface 1, the upper As-terminated (001) face of In₀.₅Ga₀.₅As under Al₂O₃"], "model": "The clean cell has 247 atoms and is 11.8 × 11.7 Å in the plane. It repeats 20 Å of In₀.₅Ga₀.₅As and 12 Å of amorphous Al₂O₃, with no vacuum. The cell is a periodic stack of 20 Å of In₀.₅Ga₀.₅As(001), at its own r²SCAN lattice in the plane, and 12 Å of amorphous Al₂O₃, of about 3.2 g/cm³. The alloy is ordered, with In and Ga in alternate planes that are normal to the interface. The channel's two faces have 13 As–Al and 4 As–H bonds, and 4 As–As between their own atoms. The film has just enough oxygen to close every shell. The learned potentials NEP89 and PET-MAD melted the film and cooled it over about 110 ps, with restraints that kept the faces' chosen bonds, the layers and a small dipole, and kept it from crystallising. It was chosen from several such quenches for a clean gap and a weak field in the channel, in r²SCAN. r²SCAN made and undid 12 defects in it, to let it settle, and relaxed its atoms and its period. A real interface has many local structures, and this is only one model. Its faces' As was allowed to bond to the film's metal but not to O, which sets a large dipole. Seven As atoms there are threefold. In HSE06 the film's bands, and probably its defects' levels with them, lie 1.7 eV lower against the channel than on a cation-terminated (001) face, and the barrier for electrons is 1.1 eV in place of 2.8. Measured barriers are nearer the latter.", "method": "XPS binding energies by ΔSCF in VASP 6.6.1, with plane waves to 420 eV and PAW potentials, in the screened hybrid HSE06, the meta-GGA r²SCAN and the GGA PBEsol, each self-consistent. A binding energy is the total energy with one core electron taken from one atom, less the ground state's, with the atoms held. The valence electrons relax about the hole. The hole is spherical and has no spin, and the other core electrons are frozen, so there are no multiplets, spin–orbit splittings, satellites or widths. The structures were relaxed beforehand in our DFT code's HSE06. The runs have the one k-point (¼, ¼, ¼). The electron leaves the cell, and the hole's periodic images are removed by this study's own solution of Komsa and Pasquarello's model, with the layers' calculated optical permittivities. That leaves a lone hole at its nearest interface, with the thick layer on each side going on for ever, and with any layer of under 8.5 Å between them as it is. No layer has free carriers. The defect has the lowest form that a search found near its site, from starts that were built by rule or proposed by learned potentials. It's named as it was built, and its bonds show what it became. Only a few of the added and near atoms have a hole. Most near ones were picked for a bond to an added atom or for the largest change of their potential in our DFT code, so they aren't typical. Each charge has the spin that a search for lower electronic states found in our DFT code, and keeps it with the hole. Of the charges that stayed at the defect, those given are up to three that HSE06 has lowest as the Fermi level crosses the gap of In₀.₅Ga₀.₅As, with the one at its top, and the neutral one of a bare O vacancy. None under −4 was tried, and those over +4 only for some impurities and added protons. The defect's own images are removed by that model too, with static permittivities, and its cell is lined up with the clean stack at the far atoms. The PAW files are Al_GW, As_GW, Ga_d, H, In_d and O. VASP's warning from BRMIX comes once, as a charged cell's run starts from neutral atoms' densities, and is harmless there. Where mixing didn't settle, a run went on by direct minimisation, and any error from FEXCP is that first try's.", "known_errors": "Against measurements, this study's HSE06 values (r²SCAN's at metals) were off on average by 0.32 eV (28.4%) in 55 shifts of atoms at interfaces or defects (with the right sign in 50 of the 51 of 0.3 eV or more), 0.33 eV (12.1%) in 16 shifts between layers (with the right sign in 16 of the 16 of 0.3 eV or more) and 0.42 eV (42% of a typical shift of 1 eV) in 38 lines counted from another element's or from a metal's Fermi level. Our marks are 25% with nine right signs in ten for each of the first two groups, and 0.5 eV for the third. By those, the first misses. Without GeO₂'s values, whose miss led us to change Ge's PAW file, the first group was 0.29 eV (26.6%) off, and the first misses. 49 more measured values have no calculated one. A measured peak's assignment to a bonding is itself often inferred, and some were measured on another shell, as Ga's and Ge's 3d. Of the shifts in the first two groups, As's 2 were 0.53 eV (54%) off; O's 12 were 0.50 eV (32.1%) off. As a test of the frozen core, HSE06's shifts between gas molecules were set against all-electron ΔSCF in PySCF: Al 2p was, on average over 2 shifts, 0.15 eV (12%) off; As 3d was, in one shift, 0.16 eV (4%) too large; O 1s was, on average over 15 shifts, 0.02 eV (1%) off. In r²SCAN, a cell of twice the area moved six shifts in three clean stacks by up to 0.04 eV (4% of a shift of 1 eV), and a 4 × 4 mesh of k-points by up to 0.01. A shift between two layers includes this model's interface dipole. Its error can only be judged from the band offsets, which have the functional's own error too. In our DFT code's HSE06 its barrier for holes from In₀.₅Ga₀.₅As into amorphous Al₂O₃, as a mean over its interfaces, is 1.17 eV (44%) over one laboratory's measurement. Over this study's defects the size checks average 0.02, 0.03 and 0.07 eV at charges 0, ±1 and ±2 (about 9, 3 and 6% of the initial-state changes), though far-reaching forms have none. At ±3 and ±4, where few have one, the correction for the defect's images averages 0.4 eV (25%). No higher charge has one, so those are the least sure. ", "notes": ["With the defect in charge 0, 4 bonds beyond the defect's own atoms have formed or broken, so the changes include a rearrangement of the stack."], "conventions": "A shift is positive where the binding energy is higher, and counts from a layer's mean line in the clean stack: Al 2p and O 1s from that of the amorphous Al₂O₃ and As 3d from that of the In₀.₅Ga₀.₅As. A mean line is that of the layer's regular inner atoms, with their mean initial state and the mean screening of up to three of them. A shift's initial-state part is that of the core's Kohn–Sham level in the ground state, and its final-state part is the rest, which comes from how the hole is screened. Each binding energy is calculated as a difference from the same line in a gas, and put on an absolute scale by the measured Al 2p at 79.33 eV in Al(C₅H₇O₂)₃ (as given in Schaaf, Lawrence Berkeley Laboratory preprint LBL-4176, 1975, on an old scale that is probably about 0.2 eV low) and O 1s at 539.9 eV in H₂O (as given in Huang, J. Chem. Theory Comput., 20, 7990, 2024). A shift uses no measured value. The valence edge of In₀.₅Ga₀.₅As is its bulk's, at the layer's middle in the clean stack, in each functional's own bands, and a crystal's includes spin–orbit coupling. Its distance from this cell's last filled level is our DFT code's, with r²SCAN's for PBEsol. A measurement from the Fermi level is higher by that level's height over the edge. An IAO charge is an atom's charge in our DFT code's intrinsic atomic orbitals, in HSE06, without the hole. Atoms keep their numbers in the clean stack. A depth counts from the plane that divides two layers, which an interface's own atoms can lie on either side of. Interface 1 is the upper As-terminated (001) face of In₀.₅Ga₀.₅As under Al₂O₃. Interface 2 is the lower As-terminated (001) face of In₀.₅Ga₀.₅As under Al₂O₃. Added atoms follow the last. A change is an atom's binding energy with the defect, less its own in the clean stack. Places in Å count from the defect's centre, with z across the layers. A size check is what a cell of twice the area, relaxed again, would add to a line's initial-state part, going by the potential at that atom in our DFT code's HSE06. The values don't include it.", "mean_lines_of_the_clean_stack": [{"line": "As 3d", "layer": "In₀.₅Ga₀.₅As", "inner_atoms": 40, "of_which_a_hole_counts_in_the_mean": 1, "shift_eV": "the zero", "As 3d binding energy from the valence edge of In₀.₅Ga₀.₅As, less that of gaseous AsH₃ from the vacuum, eV": {"HSE06": -8.48, "r²SCAN": -8.38, "PBEsol": -8.05}, "standard_deviation_of_their_initial_state_shifts_in_PBEsol_eV": 0.08, "slope_of_the_layer's_initial_state_shifts_along_z_in_PBEsol_eV_per_nm": 0.02, "part of the line that is screening by the other layers, in the continuum model, eV": 0.02}, {"line": "Al 2p", "layer": "amorphous Al₂O₃", "inner_atoms": 30, "of_which_a_hole_counts_in_the_mean": 3, "shift_eV": "the zero", "Al 2p binding energy from the valence edge of In₀.₅Ga₀.₅As, eV": {"HSE06": 75.68, "r²SCAN": 75.85, "PBEsol": 75.85}, "standard_deviation_of_their_initial_state_shifts_in_PBEsol_eV": 0.36, "slope_of_the_layer's_initial_state_shifts_along_z_in_PBEsol_eV_per_nm": -0.28, "part of the line that is screening by the other layers, in the continuum model, eV": -0.17}, {"line": "O 1s", "layer": "amorphous Al₂O₃", "inner_atoms": 44, "of_which_a_hole_counts_in_the_mean": 3, "shift_eV": "the zero", "O 1s binding energy from the valence edge of In₀.₅Ga₀.₅As, eV": {"HSE06": 532.14, "r²SCAN": 532.39, "PBEsol": 532.46}, "standard_deviation_of_their_initial_state_shifts_in_PBEsol_eV": 0.48, "slope_of_the_layer's_initial_state_shifts_along_z_in_PBEsol_eV_per_nm": -0.28, "part of the line that is screening by the other layers, in the continuum model, eV": -0.17}], "the_same_atoms_in_the_clean_stack": [{"atom": "Al114", "place": "1.1 Å into the amorphous Al₂O₃ from interface 1", "bonds_angstrom": {"O246": 1.77, "O132": 1.797, "O191": 1.829, "As102": 2.507}, "iao_charge": 1.11, "Al 2p shift, eV": {"HSE06": -0.72, "r²SCAN": -0.74, "PBEsol": -0.65}, "parts_of_PBEsol's_shift_eV": {"initial_state": 0.17, "final_state": -0.82}}, {"atom": "As100", "place": "1.0 Å into the In₀.₅Ga₀.₅As from interface 1", "bonds_angstrom": {"As103": 2.523, "Ga92": 2.53, "In93": 2.626}, "bond_angles_degrees": [97, 97, 106], "iao_charge": -0.14, "As 3d shift, eV": {"HSE06": 0.29, "r²SCAN": 0.27, "PBEsol": 0.22}, "parts_of_PBEsol's_shift_eV": {"initial_state": 0.22, "final_state": 0.0}}, {"atom": "O191", "place": "1.5 Å into the amorphous Al₂O₃ from interface 1", "bonds_angstrom": {"Al210": 1.817, "Al114": 1.829, "Al171": 1.956}, "bond_angles_degrees": [93, 128, 131], "iao_charge": -0.89, "O 1s shift, eV": {"HSE06": -0.25, "r²SCAN": -0.26, "PBEsol": -0.24}, "parts_of_PBEsol's_shift_eV": {"initial_state": 0.3, "final_state": -0.54}}, {"atom": "O154", "place": "3.6 Å into the amorphous Al₂O₃ from interface 1", "bonds_angstrom": {"Al213": 1.803, "Al180": 1.818, "Al157": 1.919}, "bond_angles_degrees": [111, 115, 117], "iao_charge": -0.89, "O 1s shift, eV": {"HSE06": 0.51, "r²SCAN": 0.5, "PBEsol": 0.46}, "parts_of_PBEsol's_shift_eV": {"initial_state": 0.62, "final_state": -0.16}}], "with_the_defect": [{"charge": "0", "net_spin_moment_mu_B": 0, "Fermi levels at which our DFT code's HSE06 has it lowest of the charges that stayed at the defect, in eV over the valence edge of In₀.₅Ga₀.₅As where that layer comes nearest, in a gap of 0.52 eV": [0.0, 0.52], "place": "1.0 Å into the amorphous Al₂O₃ from interface 1", "new_bonds_angstrom": {"As100–Al171": 2.42, "As103–Al114": 2.43, "As103–Al180": 2.43, "Al119–O228": 2.27, "O137–Al138": 2.16}, "broken_bonds_angstrom": {"Ga96–As103": 4.53, "As100–As103": 4.34, "Al171–O191": 3.95}, "atoms_with_a_hole": [{"atom": "Al114", "which": "2.1 Å from the defect's centre", "place": "0.9 Å into the amorphous Al₂O₃ from interface 1", "bonds_angstrom": {"O191": 1.704, "O132": 1.846, "As103": 2.434, "As102": 2.517}, "iao_charge": 0.93, "Al 2p shift, eV": {"HSE06": -1.67, "r²SCAN": -1.7, "PBEsol": -1.53}, "parts_of_PBEsol's_shift_eV": {"initial_state": -0.49, "final_state": -1.04}, "change_eV": {"HSE06": -0.95, "r²SCAN": -0.96, "PBEsol": -0.88}, "parts_of_PBEsol's_change_eV": {"initial_state": -0.66, "final_state": -0.22}, "size_check_eV": 0.01}, {"atom": "As100", "which": "4.9 Å from the defect's centre", "place": "0.7 Å into the In₀.₅Ga₀.₅As from interface 1", "bonds_angstrom": {"Al171": 2.421, "Ga92": 2.447, "In93": 2.621}, "bond_angles_degrees": [97, 106, 121], "iao_charge": -0.34, "As 3d shift, eV": {"HSE06": -0.42, "r²SCAN": -0.42, "PBEsol": -0.4}, "parts_of_PBEsol's_shift_eV": {"initial_state": -0.49, "final_state": 0.09}, "change_eV": {"HSE06": -0.71, "r²SCAN": -0.69, "PBEsol": -0.62}, "parts_of_PBEsol's_change_eV": {"initial_state": -0.71, "final_state": 0.09}, "size_check_eV": 0.08}, {"atom": "O191", "which": "3.1 Å from the defect's centre", "place": "1.4 Å into the amorphous Al₂O₃ from interface 1", "bonds_angstrom": {"Al210": 1.692, "Al114": 1.704}, "bond_angles_degrees": [137], "iao_charge": -0.95, "O 1s shift, eV": {"HSE06": -2.13, "r²SCAN": -2.13, "PBEsol": -2.0}, "parts_of_PBEsol's_shift_eV": {"initial_state": -1.52, "final_state": -0.48}, "change_eV": {"HSE06": -1.88, "r²SCAN": -1.87, "PBEsol": -1.76}, "parts_of_PBEsol's_change_eV": {"initial_state": -1.82, "final_state": 0.06}, "size_check_eV": 0.03}, {"atom": "O154", "which": "2.5 Å from the defect's centre", "place": "3.4 Å into the amorphous Al₂O₃ from interface 1", "bonds_angstrom": {"Al213": 1.84, "Al180": 1.843, "Al157": 1.889}, "bond_angles_degrees": [109, 115, 124], "iao_charge": -0.88, "O 1s shift, eV": {"HSE06": 0.28, "r²SCAN": 0.29, "PBEsol": 0.26}, "parts_of_PBEsol's_shift_eV": {"initial_state": 0.61, "final_state": -0.35}, "change_eV": {"HSE06": -0.23, "r²SCAN": -0.22, "PBEsol": -0.2}, "parts_of_PBEsol's_change_eV": {"initial_state": -0.01, "final_state": -0.19}, "size_check_eV": 0.03}], "near_atoms_angstrom": {"As103": [-0.14, 0.35, -1.01], "Al180": [-1.59, 0.08, 0.92], "Al114": [2.06, -0.03, -0.03], "O154": [-0.67, -0.59, 2.38], "O132": [1.81, -0.89, 1.58], "Al171": [-1.05, 2.49, -0.43], "O151": [-1.79, 1.84, 1.16], "O191": [2.68, 1.5, 0.39], "Al157": [1.03, 0.01, 2.92], "O148": [-0.76, -3.02, 0.83], "O128": [-3.21, -0.63, 0.67], "In95": [-1.35, -0.57, -3.15], "Al213": [-0.74, -2.42, 2.56], "O145": [-0.12, 3.87, 0.19], "As102": [3.17, -1.56, -1.7], "O168": [2.24, 1.34, 3.09], "Al158": [2.42, -2.5, 2.11], "As100": [-2.68, 3.81, -1.64]}, "PBEsol's initial-state changes of the near atoms' lines, with no hole, eV": {"As103 3d": -0.41, "Al180 2p": -0.14, "Al114 2p": -0.66, "O154 1s": -0.01, "O132 1s": -0.18, "Al171 2p": -0.52, "O151 1s": -0.28, "O191 1s": -1.82, "Al157 2p": -0.11, "O148 1s": -0.38, "O128 1s": -0.22, "In95 3d": 0.16, "Al213 2p": -0.15, "O145 1s": 0.13, "As102 3d": -0.26, "O168 1s": -0.08, "Al158 2p": -0.08}}], "agreement_of_the_functionals_on_the_changes": {"margin": 0.1, "all methods": {"on_each_atom's_sign": {"agree": 4, "disagree": 0}, "on_each_pair's_order": {"agree": 6, "disagree": 0}}, "r²SCAN against HSE06": {"on_each_atom's_sign": {"agree": 4, "disagree": 0}, "on_each_pair's_order": {"agree": 6, "disagree": 0}, "mean_difference": 0.0075, "mean_absolute_difference_as_percent_of_the_mean_size": 1.3, "mean_absolute_difference_in_changes_between_atoms_as_percent_of_their_mean_size": 1.7}, "PBEsol against HSE06": {"on_each_atom's_sign": {"agree": 4, "disagree": 0}, "on_each_pair's_order": {"agree": 6, "disagree": 0}, "mean_difference": 0.0775, "mean_absolute_difference_as_percent_of_the_mean_size": 8.2, "mean_absolute_difference_in_changes_between_atoms_as_percent_of_their_mean_size": 5.6}}, "median minutes for one hole on 32 CPUs, with each functional starting from the last one's orbitals": {"PBEsol": 5.5, "r²SCAN": 7.5, "HSE06": 37.1}, "run_times": ["single points of the ground state in VASP, in PBEsol, then r²SCAN, then HSE06, 2 runs (246 to 247 atoms): 4,121 to 4,898 s each on 32 vCPUs (AMD EPYC).", "single points with a core hole in VASP, in PBEsol, then r²SCAN, then HSE06, 15 runs (246 to 247 atoms): 2,500 to 4,653 s each on 32 vCPUs (AMD EPYC, Intel Xeon)."]}